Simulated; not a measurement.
{"formula": "Na3VO4·3H2O", "space_group": "R3", "property": "point defect", "of": {"defect": "interstitial Na"}, "method": {"name": "r²SCAN supercell at one k-point, searched from several starting structures in PBEsol, corrected for its size, and set against HSE06's band edges", "program": "VASP 6.6.1, with our DFT code for the band edges and the permittivity, and pydefect 0.10.1 for the correction"}, "notes": ["Charges from +1 to −1 were calculated, in a supercell of 102 atoms whose images lie 10.1 Å apart. There, at one mean-value k-point, away from Γ, VASP relaxed six defect structures with PBEsol, and then, with r²SCAN, the best at each charge that the defect held. A relaxation stops, often at its first step in the second functional, once it is predicted to gain under 4 meV more in the first or 8 meV in the second, and that gain is counted. One that runs out of steps may have up to 50 meV left. The size correction (after Kumagai and Oba) uses a static permittivity of 6.6 to 6.9 by axis.", "Only its likeliest places were calculated, so a lower one may have been missed. Only the nearest neighbours are listed, so longer bonds may be left out.", "The remaining notes are on the crystal's structure and ground state.", "In a chromate or an alkali metal's vanadate, the gap in r²SCAN can be too wide, as four were by 15 to 23% in our tests."], "caution": "Some of these results are doubtful; see the notes after them.", "structure": {"cell": {"a": 8.438, "c": 7.711}, "sites": [["Na", "9b", 0.0188, 0.2317, 0], ["V", "3a", 0, 0, 0.5888], ["O", "3a", 0, 0, 0.8089], ["O", "9b", 0.0831, 0.2171, 0.5048], ["O", "9b", 0.1243, 0.6891, 0.8624], ["H", "9b", 0.0145, 0.6748, 0.1863], ["H", "9b", 0.0371, 0.8336, 0.3049]], "relaxed_in": "r²SCAN", "starting_structure": "a calculated one from the Materials Project"}, "values": {"stable_charges": null, "transition_levels": null, "formation_energy_with_fermi_level_at_valence_band_top_eV": null, "formation_energy_with_fermi_level_in_mid_gap_eV": null}, "ground_state": {"method": "r²SCAN", "program": "our DFT code", "energy_above_hull_meV_per_atom": 0, "magnetic_order": "none"}, "notes_on_the_results": {"notes": ["The band edges are HSE06's, by our DFT code, 5.7 eV apart. Aligned by the mean electrostatic potential, HSE06's valence-band top lies 0.72 eV below r²SCAN's, and its conduction-band bottom 0.59 eV above r²SCAN's, whose gap is 4.40 eV with the supercell's settings. Unless it is said below, a deep level stays put while those edges move, so its depth changes by that edge's shift.", "The defect's levels aren't settled, since at a charge of 0 and −1 a run didn't finish or didn't settle.", "The study goes on without counting those runs of the defect, so none of the numbers below is settled. That leaves no calculated state at a charge of −1, though one there may be stable. It may lie far lower, so any formation energy below may be far too high, and any charge beyond those that were calculated is a guess. As the Fermi level rises through the gap, the defect's charge goes from +1 to 0. (+1/0) lies 3.78 eV above the valence-band top and 1.93 eV below the conduction-band bottom: its electron traps itself on a single V (one with 4 O neighbours). That comes from the closed shell's own orbital, counted from the band edge, which avoids the self-interaction that spreads such a carrier. This level moves with that edge, so HSE06's shift is no part of its depth.", "At a charge of +1, it has 4 O at 2.13 to 2.31 Å, 3 H at 2.25 to 2.54 Å and 1 Na at 2.54 Å, and one H atom has moved 1.1 Å away from it. At a charge of 0 the defect has the trapped electron. 80% of its orbital is on one V, with 7% on one O nearby. The V's 4 bonds to O, of 1.69 to 1.76 Å, lengthen by between 0.03 and 0.11 Å. Farther out, one H at 3.28 Å moves most, by 0.23 Å.", "Formation energy, not settled: 1.77 eV with the Fermi level in mid-gap (−1.08 eV at the valence-band top and 2.69 eV at the conduction-band bottom), under the conditions of growth that favour the defect most, with a chemical potential, counted from the element at 0 K, of −1.84 eV for Na, in equilibrium with H₂ gas at 1000 K and 1 bar, solid NaOH·H₂O from the Materials Project and solid Na₄VO₄(OH) from the Materials Project. Under the conditions that favour it least, it costs 0.90 eV more. Where the energy is below zero, the defect would form until it had moved the Fermi level.", "At a charge of 0 the defect can capture a hole from the valence-band top, which frees 3.78 eV. Its luminescence isn't settled, since its levels aren't, so these numbers are only for information. The atoms then move, by 2.4 amu^½ Å in mass-weighted distance, and give 1.36 eV to phonons, so the emission peaks at 2.42 eV. Of that relaxation, 0.44 eV is the correction for the cell's size, mostly for the ions' polarisation beyond it. The motion and its forces are only those within the cell. By the forces that set off that motion, the phonons' mean energy is 136 meV, and so the Huang–Rhys factor is 10.0. That makes the band 1.01 eV wide at half its height in the cold, and 1.02 eV at 300 K. The two states' parabolas cross 1.1 eV up, which is the classical barrier to capture without light. Any error in HSE06's gap passes into these energies.", "At a charge of 0 and −1 at least one starting structure didn't settle, or rearranged the whole cell, and is left out."], "on_the_method": {"known_error": "This sort of defect wasn't checked systematically, but donors' levels deeper than 0.1 eV were 0.4 eV from measured ones on average, and anion vacancies' 0.6 eV; formation energies were 0.5 eV off for Schottky and Frenkel pairs, nearly all in halides, and a like calculation of neutral oxygen vacancies was 0.8 eV off."}}, "run_times": {"this_property": ["Our DFT code, r²SCAN single point (17 atoms, 4×4×4 k-mesh): 8 s on 4 vCPUs (Intel Xeon).", "Our DFT code, HSE06 single point with band energies (17 atoms, 54 k-points, bands at 3 k-points): 36 s on 16 vCPUs (Intel Xeon).", "Our DFT code, r²SCAN single point with band energies (17 atoms, 128 k-points, bands at 4 k-points): 10 s on 4 vCPUs (Intel Xeon).", "Our DFT code, r²SCAN DFPT Γ-point phonons, permittivity and Born charges with their ground state (17 atoms, 4×4×4 k-mesh, further k-points of its own for the field's response): 22 s on 16 vCPUs (AMD EPYC).", "pydefect, finite-size charge corrections, 14 runs: 2 to 6 s each on 4 vCPUs, summing to 46 s.", "Its runs, timed or not, include those on the perfect crystal, and any on an element, but not those behind its hull of competing phases."]}}